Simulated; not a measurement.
{"formula": "Na2Li2ZnTeO6", "space_group": "C2", "property": "orbital make-up of the electronic states", "method": {"name": "r²SCAN, with Löwdin's projections of the states", "program": "our DFT code", "known_error": "In our tests on 61 crystals, our DFT code and VASP agreed within 0.05 eV on a centre and 1 point on a share nine times in ten, but another choice of orbitals often changes a share by 10 to 60% of itself, and typically moves a centre by 0.1 eV, or by 0.3 for an early metal's d and 0.7 for a metal's p."}, "notes": ["Our DFT code projects the states on free atoms' orbitals, made orthogonal by Löwdin's method, and our own script averages over energy, so counts and shares are approximate.", "A shell's centre is the mean energy of the middle 80% of its filled states, over all its element's atoms, and its marks are the means around their 10% and 90% points. Its count includes its share of the bonds, so a formally empty shell has one too.", "What a shell has below the lowest energy that is counted, as in the 2s bands of N, O and F, is left out, so its count can be short.", "In our tests against measurement (in arXiv:1505.05245 and arXiv:2007.11150), r²SCAN put the d states of Zn and Cd 1.6 to 3.2 eV too high.", "Energies are from the valence-band top, and states are counted down to −12 eV, or −17 for Zn 3d and Te 5s. A shell may have gaps between its marks, so its centre is a mean and needn't be a level. Weight in a distant band can pull a mark far out, and the centre too.", "The shares of the highest filled and the lowest empty state are means over any states that are degenerate with them. Those within 0.3 eV can differ, since a flatter band nearby can outweigh that state.", "These states are calculated without spin–orbit coupling, which would split Te 5p.", "The remaining notes are on the crystal's structure and ground state.", "The gap in r²SCAN is typically 20 to 30% too narrow, by our tests."], "caution": "Some of these results are doubtful; see the notes after them.", "structure": {"cell": {"a": 5.3, "b": 9.184, "c": 5.399, "beta": 106.73}, "sites": [["Na", "2a", 0, 0, 0], ["Na", "2a", 0, 0.3159, 0], ["Li", "2a", 0, 0.6414, 0], ["Li", "2b", 0, 0.1734, 0.5], ["Zn", "2b", 0, 0.8376, 0.5], ["Te", "2b", 0, 0.5056, 0.5], ["O", "4c", 0.2024, 0.6575, 0.7219], ["O", "4c", 0.2219, 0.3539, 0.701], ["O", "4c", 0.2345, 0.5065, 0.2832]], "relaxed_in": "r²SCAN", "starting_structure": "a calculated one from the Open Quantum Materials Database"}, "values": {"filled_shells": {"Zn 3d": {"electrons_per_atom": 9.9, "centre_eV": -4.09, "lower_mark_eV": -5.1, "upper_mark_eV": -2.0}, "Te 5s": {"electrons_per_atom": 0.7, "centre_eV": -9.02, "lower_mark_eV": -9.2, "upper_mark_eV": -8.9}, "Te 5p": {"electrons_per_atom": 1.3, "centre_eV": -5.1, "lower_mark_eV": -5.5, "upper_mark_eV": -3.6}, "O 2p": {"electrons_per_atom": 5.2, "centre_eV": -2.24, "lower_mark_eV": -5.1, "upper_mark_eV": -0.5}}, "shares_within_0.3_eV_of_the_valence_band_top_percent": {"O 2p": 85, "Zn 3d": 13, "the rest": 2}, "shares_within_0.3_eV_of_the_conduction_band_bottom_percent": {"O 2p": 28, "Te 5s": 15, "the rest": 56}, "shares_of_the_highest_filled_state_percent": {"O 2p": 83, "Zn 3d": 16, "the rest": 2}, "shares_of_the_lowest_empty_state_percent": {"O 2p": 25, "Te 5s": 14, "the rest": 61}}, "ground_state": {"method": "r²SCAN", "program": "our DFT code", "energy_above_hull_meV_per_atom": 0, "magnetic_order": "none"}, "notes_on_the_results": {"notes": ["The rest of the states lies in shells that aren't named, such as most elements' outer s, or in no orbital, as between the atoms. At the conduction-band bottom it is so large that the named shells are a poor description. Most metals' empty p shells aren't projected on, so their neighbours' counts and shares take in part of that weight."]}, "run_times": {"this_property": ["Our DFT code, r²SCAN single point with density of states (12 atoms, 180 k-points, 1,859-point k-mesh for the density of states): 56 s on 16 vCPUs (Intel Xeon)."]}}